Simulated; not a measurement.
{"formula": "TlUO2(HSeO3)(SeO3)", "space_group": "P2_1/c", "property": "electric field gradients and quadrupole couplings", "method": {"name": "r²SCAN", "program": "dft", "known_error": "In our tests on 74 crystals, 83 quadrupole couplings of various elements lay typically 10% from the measured ones, and within 25% four times in five, though small ones can be far off."}, "notes": ["The gradients are for atoms at rest. Vzz is the tensor's principal value of largest size. A coupling is the size of eQVzz/h, for the isotope's tabulated quadrupole moment Q (Stone, IAEA, INDC(NDS)-0833, 2021). A site's number counts its element's sites in the structure's order. The gradients are calculated with harder PAW data than usual, which can change the gradients at elements other than U by about a tenth.", "Spin–orbit coupling is left out, which can move the gradients at and beside Tl and U. In our tests it moved some heavy elements' by next to nothing, and Bi's in Bi₂Se₃ by over half.", "Our tests had no ²H. Where water or a CH₃, NH₃ or NH₄ group turns, a measured coupling is an average, and can be far smaller.", "The remaining notes are on the crystal's structure and ground state.", "Where empty 5f levels set the gap, that in r²SCAN can be far narrower than a hybrid functional's, and we haven't tested it against measurement.", "With spin–orbit coupling a gap in r²SCAN is usually too narrow, so it needn't be nearer the real one than the gap without."], "caution": "Some of these results are doubtful; see the notes after them.", "structure": {"cell": {"a": 8.458, "b": 10.281, "c": 12.395, "beta": 126.98}, "sites": [["Tl", "4e", 0.232, 0.0559, 0.453], ["U", "4e", 0.3098, 0.7106, 0.6849], ["H", "4e", 0.0866, 0.1502, 0.8278], ["Se", "4e", 0.2115, 0.1222, 0.0961], ["Se", "4e", 0.3069, 0.03, 0.8164], ["O", "4e", 0.0479, 0.1996, 0.9457], ["O", "4e", 0.1032, 0.1355, 0.756], ["O", "4e", 0.1763, 0.5974, 0.215], ["O", "4e", 0.2089, 0.5313, 0.5419], ["O", "4e", 0.3098, 0.6093, 0.8032], ["O", "4e", 0.3217, 0.6967, 0.0673], ["O", "4e", 0.3851, 0.1025, 0.7346], ["O", "4e", 0.4268, 0.1752, 0.1279]], "relaxed_in": "r²SCAN", "starting_structure": "a calculated one from the Materials Project"}, "values": {"sites": {"Tl": {"Vzz_1e21_V_per_m2": 6.86, "asymmetry": 0.57}, "U": {"Vzz_1e21_V_per_m2": 94.3, "asymmetry": 0.27, "Vzz_axis": "towards a neighbouring O"}, "H": {"Vzz_1e21_V_per_m2": 2.95, "asymmetry": 0.15, "isotope": "2H", "quadrupole_coupling_size_MHz": 0.204, "highest_NQR_line_MHz": 0.161}, "Se1": {"Vzz_1e21_V_per_m2": -34.6, "asymmetry": 0.01}, "Se2": {"Vzz_1e21_V_per_m2": -35.4, "asymmetry": 0.28}, "O1": {"Vzz_1e21_V_per_m2": 13.2, "asymmetry": 0.11, "isotope": "17O", "quadrupole_coupling_size_MHz": 8.19, "highest_NQR_line_MHz": 2.45}, "O2": {"Vzz_1e21_V_per_m2": -13.1, "asymmetry": 0.94, "isotope": "17O", "quadrupole_coupling_size_MHz": 8.11, "highest_NQR_line_MHz": 2.17}, "O3": {"Vzz_1e21_V_per_m2": 13.8, "asymmetry": 0.2, "isotope": "17O", "quadrupole_coupling_size_MHz": 8.56, "highest_NQR_line_MHz": 2.55}, "O4": {"Vzz_1e21_V_per_m2": 13.1, "asymmetry": 0.14, "isotope": "17O", "quadrupole_coupling_size_MHz": 8.09, "highest_NQR_line_MHz": 2.42}, "O5": {"Vzz_1e21_V_per_m2": 1.21, "asymmetry": 0.12, "isotope": "17O", "quadrupole_coupling_size_MHz": 0.746, "highest_NQR_line_MHz": 0.223}, "O6": {"Vzz_1e21_V_per_m2": 1.03, "asymmetry": 0.52, "isotope": "17O", "quadrupole_coupling_size_MHz": 0.638, "highest_NQR_line_MHz": 0.183}, "O7": {"Vzz_1e21_V_per_m2": 14.0, "asymmetry": 0.13, "isotope": "17O", "quadrupole_coupling_size_MHz": 8.69, "highest_NQR_line_MHz": 2.6}, "O8": {"Vzz_1e21_V_per_m2": 13.5, "asymmetry": 0.04, "isotope": "17O", "quadrupole_coupling_size_MHz": 8.34, "highest_NQR_line_MHz": 2.5}}}, "ground_state": {"method": "r²SCAN", "program": "dft", "energy_above_hull_meV_per_atom": 0, "magnetic_order": "none"}, "notes_on_the_results": {"notes": ["Where the asymmetry is near 1, Vzz's sign and axis say little.", "The remaining notes are on the crystal's structure and ground state.", "The ground state's band edges weren't searched for again with spin–orbit coupling, so its gap with that may be too wide."]}, "run_times": {"this_property": ["r²SCAN single point with electric field gradients (52 atoms, 54 k-points, 800 eV cutoff): 5.3 min on 16 vCPUs (Intel Xeon)."]}}